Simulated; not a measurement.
{"formula": "Ti2PtGa", "space_group": "P4/mmm", "property": "orbital make-up of the electronic states", "method": {"name": "r²SCAN, with Löwdin's projections of the states", "program": "our DFT code", "known_error": "In our tests on 61 crystals, our DFT code and VASP agreed within 0.05 eV on a centre and 1 point on a share nine times in ten, but another choice of orbitals often changes a share by 10 to 60% of itself, and typically moves a centre by 0.1 eV, or by 0.3 for an early metal's d and 0.7 for a metal's p."}, "notes": ["Our DFT code projects the states on free atoms' orbitals, made orthogonal by Löwdin's method, and our own script averages over energy, so counts and shares are approximate.", "A shell's centre is the mean energy of the middle 80% of its filled states, over all its element's atoms, and its marks are the means around their 10% and 90% points. Its count includes its share of the bonds, so a formally empty shell has one too.", "Energies are from the Fermi level, and states are counted down to −12 eV, or −17 for Ti 3d, Ga 4s and Ga 4p. A shell may have gaps between its marks, so its centre is a mean and needn't be a level. Weight in a distant band can pull a mark far out, and the centre too.", "Densities of states are of both spins, and are converged to about 5%, except beside narrow peaks and in dips. Those at the Fermi level are averaged over about 0.1 eV, so beside a steep edge they take in its tail.", "The rest of the states lies in shells that aren't named, such as most elements' outer s, or in no orbital, as between the atoms. Most metals' empty p shells aren't projected on, so their neighbours' counts and shares take in part of that weight.", "These states are calculated without spin–orbit coupling, which would split Pt 5d.", "The remaining notes are on the crystal's structure and ground state.", "r²SCAN can give a metal moments that are too large, or that the real one lacks, and can choose the wrong order."], "structure": {"cell": {"a": 3.957, "c": 3.966}, "sites": [["Ti", "2e", 0, 0.5, 0.5], ["Pt", "1a", 0, 0, 0], ["Ga", "1c", 0.5, 0.5, 0]], "relaxed_in": "r²SCAN", "starting_structure": "a calculated one from the Alexandria database"}, "values": {"filled_shells": {"Ti 3d": {"electrons_per_atom": 2.9, "centre_eV": -1.88, "lower_mark_eV": -4.9, "upper_mark_eV": -0.3}, "Pt 5d": {"electrons_per_atom": 8.9, "centre_eV": -3.98, "lower_mark_eV": -5.1, "upper_mark_eV": -2.1}, "Ga 4s": {"electrons_per_atom": 1.2, "centre_eV": -7.13, "lower_mark_eV": -8.9, "upper_mark_eV": -2.2}, "Ga 4p": {"electrons_per_atom": 2.6, "centre_eV": -3.27, "lower_mark_eV": -6.0, "upper_mark_eV": -0.8}}, "states_at_the_fermi_level_per_eV_per_atom": 0.6, "mean_states_per_eV_per_atom_in_ranges_from_the_fermi_level": {"−1.5 to 0 eV": 0.76, "−0.3 to 0 eV": 0.7, "0 to 0.3 eV": 0.59, "0 to 1.5 eV": 0.75}, "shares_at_the_fermi_level_percent": {"Ti 3d": 63, "Ga 4p": 11, "Pt 5d": 10, "Ga 4s": 1, "the rest": 15}, "states_at_the_fermi_level_per_eV_per_atom_of_its_element": {"Ti 3d": 0.76, "Pt 5d": 0.24, "Ga 4s": 0.015, "Ga 4p": 0.27}}, "ground_state": {"method": "r²SCAN", "program": "our DFT code", "energy_above_hull_meV_per_atom": 10, "magnetic_order": "antiferromagnetic"}, "notes_on_the_results": {"notes": ["Within 1.5 eV of the Fermi level the density of states, per eV and atom and averaged over about 0.1 eV, is highest (1.04) at +1.15 eV. Within 1.5 eV of the Fermi level it is lowest (0.55) at +0.35 eV."]}, "run_times": {"this_property": ["Our DFT code, r²SCAN single point with density of states (8 atoms, 405 k-points, 2,601-point k-mesh for the density of states, spin-polarised): 18 s on 16 vCPUs (AMD EPYC)."]}}